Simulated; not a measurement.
{"formula": "NH5VSe2O7", "space_group": "P2_1/m", "property": "a calculation that gave no result", "of": {"calculation": "magnetocrystalline anisotropy", "settings": {"functional": "r2SCAN", "self-consistent": false}}, "method": {"name": "magnetocrystalline anisotropy, for the crystal as relaxed in r²SCAN+U (U = 1 eV on V)", "program": "dft"}, "notes": ["The remaining notes are on the crystal's structure and ground state.", "r²SCAN+U can choose the wrong magnetic order, or give one to a crystal that really has none.", "A U can give moments to a compound with one d electron that really has none, as it does the metal SrVO₃, and VO₂, whose ions really pair."], "structure": {"cell": {"a": 4.008, "b": 10.526, "c": 7.909, "beta": 97.97}, "sites": [["N", "2e", 0.3563, 0.25, 0.9838], ["H", "2a", 0, 0, 0], ["H", "2e", 0.1894, 0.25, 0.8735], ["H", "2e", 0.2274, 0.25, 0.0869], ["H", "4f", 0.5049, 0.17, 0.9824], ["V", "2e", 0.9255, 0.25, 0.4553], ["Se", "4f", 0.207, 0.508, 0.3085], ["O", "2e", 0.5222, 0.25, 0.4635], ["O", "4f", 0.0414, 0.6244, 0.7285], ["O", "4f", 0.0728, 0.1174, 0.6319], ["O", "4f", 0.2094, 0.5517, 0.1006]], "relaxed_in": "r²SCAN+U (U = 1 eV on V)", "starting_structure": "a measured one from the Crystallography Open Database"}, "ground_state": {"method": "r²SCAN+U", "program": "dft", "energy_above_hull_meV_per_atom": 60, "magnetic_order": "antiferromagnetic"}, "notes_on_the_results": {"notes": ["The anisotropy is not settled, since second variation couldn't be solved, and self-consistent runs alone aren't made for an order of so low a symmetry. The finest k-mesh has 45 points, with a smearing of 0.05 eV."]}, "run_times": {"this_calculation": ["r²SCAN single point with force-theorem magnetic anisotropy, stopped by an error (32 atoms, 45 k-points, spin-polarised): 90 s on 16 vCPUs (AMD EPYC).", "r²SCAN single point (32 atoms, 45 k-points, spin-polarised): 34 s on 16 vCPUs (AMD EPYC).", "pymatgen, Ewald sums of magnetic dipoles: 1 s on 4 vCPUs (AMD EPYC).", "Together these used 33 vCPU-minutes."]}}